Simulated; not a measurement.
{"material": "amorphous Hf₆₉Si₃₁ oxide", "nominal_atomic_percent": {"Hf": 23.0, "O": 66.67, "Si": 10.33}, "how_its_cells_were_made": "The learned potential PET-MAD-S 1.6 cooled 6 melts of about 100 atoms (starting temperature 4000 to 4400 K) at 88 to 98 K/ps, with its pressure corrected to DFT's, to 45% of their starting temperature, and then to 300 K in a few ps. VASP, in r²SCAN+rVV10 without spin, then relaxed each glass's atoms and volume at 0 K. Springs kept the hot anions from pairing. So fast a quench leaves more disorder than a real glass has, and the composition may really crystallise or unmix.", "cells": 6, "density": {"method": "The volume that VASP's r²SCAN+rVV10 gave after the learned potential's quench.", "known_error": "It was 4% from the measured density (root mean square) in 45 oxide glasses and dense films.", "g_per_cm3": 7.11}, "thermal_conductivity": {"method": "Calculated by the harmonic theory of Allen and Feldman, in r²SCAN+rVV10 without spin, by our plane-wave PAW DFT code. That relaxed each cell's atoms again at its volume, to 0.003 eV/Å, and found its force constants by perturbation theory, at 500 eV and Γ. They were interpolated to 4×4×4 wavevectors, with the long-ranged forces of the Born charges. A mode's diffusivity sums its couplings to the others by the heat flux, and we gave that sum's delta function a Gaussian's standard deviation of 1.2 to 1.3 meV, which is four spacings of the lower half of the modes. The modes have Bose–Einstein statistics, and the structure is frozen at every temperature. Anharmonicity, the long free paths of sound waves, any electrons' heat and a film's interfaces are left out.", "known_error": "It usually reads low, and it failed its check on films. For about 55 bulk oxide glasses at room temperature, it gave a median 0.8 of the measured value, and 0.65 to 1.1 for eight in ten. About a quarter of those were measured as diffusivities, which we multiplied by our own heat capacities. For 19 oxide and nitride films the median was 0.8 too, but that range was 0.5 to 1.6, and it predicted the changes between one laboratory's films no better than assuming none. In–Zn and In–Ga–Zn oxides read 0.45 to 0.75, and no oxide of Hf or Zr could be checked. Other temperatures are nearly unchecked, and the cold values can be much lower still, as Si₃N₄'s was at 100 K.", "numerical_tests": "In tests on three to fourteen oxide cells each, other k-points, a higher cutoff or HSE06 moved the value at 300 K by under 2%. Twice the atoms moved Al₂O₃'s by 2%, and SiO₂'s by −1 ± 8%. VASP's force constants, with our own sum, agreed within 3% in two cells.", "cautions": ["Some of these results are doubtful; see the notes after them."], "at_300_k_w_per_m_k": 0.67, "its_standard_error_over_the_cells": 0.01, "by_cell_at_300_k_w_per_m_k": {"1": 0.654, "2": 0.687, "3": 0.663, "4": 0.72, "5": 0.628, "6": 0.669}, "thermal_diffusivity_at_300_k_mm2_per_s": 0.293, "by_temperature_w_per_m_k": {"100 K": 0.341, "150 K": 0.462, "200 K": 0.553, "250 K": 0.62, "300 K": 0.67, "400 K": 0.735, "500 K": 0.773, "600 K": 0.797}, "notes_on_the_results": {"cautions": ["In cell 1, some interpolated modes away from Γ are imaginary, and are left out."]}}, "minimum_thermal_conductivity": {"method": "Cahill and Pohl's formula, for comparison, with the speeds of sound from Voigt's averages of VASP's r²SCAN+rVV10 elastic constants. For those a learned potential proposed how the ions follow a strain.", "known_error": "For about 75 oxides and nitrides, the value at 300 K was a median 1.0 times the measured one, and 0.7 to 1.6 for eight in ten. Such cells' Young's moduli average about a fifth under the measured ones, so the speeds are probably a tenth low.", "longitudinal_and_transverse_speeds_km_per_s": [4.63, 2.52], "at_300_k_w_per_m_k": 0.89, "at_high_temperature_w_per_m_k": 0.98}, "thermodynamics": {"method": "Our harmonic sums over the same r²SCAN+rVV10 modes of our DFT code, at constant volume.", "known_error": "They weren't checked against measurements. They leave out anharmonicity, expansion, the glass transition and the configurational entropy.", "heat_capacity_j_per_g_k": {"100 K": 0.132, "150 K": 0.197, "200 K": 0.249, "250 K": 0.29, "300 K": 0.322, "400 K": 0.365, "500 K": 0.392, "600 K": 0.409}, "vibrational_entropy_at_300_k_j_per_k_and_mole_of_atoms": 18.5, "zero_point_energy_mev_per_atom": 78.9}, "vibrations": {"method": "Our sums over the same harmonic r²SCAN+rVV10 modes and Allen–Feldman diffusivities of our DFT code, with the cells pooled. A participation ratio is 1 where all atoms share a mode's energy equally.", "known_error": "They weren't checked against measurements. In four cells of various glasses, VASP's wavenumbers agreed within about 5 cm⁻¹ (root mean square). So small a cell describes the lowest band poorly, and overstates a localised mode's participation ratio.", "columns": ["per cent of the modes", "their mean diffusivity in mm²/s", "per cent of the conductivity at 300 K", "their mean participation ratio at Γ", "per cent of the infrared intensity at Γ, by the Born charges of every cell"], "by_wavenumber_per_cm": {"0 to 100": [9.2, 0.524, 23.2, 0.21, 0.6], "100 to 200": [16.8, 0.331, 25.8, 0.29, 3.8], "200 to 300": [13.9, 0.238, 14.3, 0.36, 10.1], "300 to 400": [13.1, 0.253, 12.8, 0.35, 15.5], "400 to 500": [12.2, 0.248, 10.1, 0.31, 15.8], "500 to 600": [10.9, 0.23, 7.0, 0.29, 13.5], "600 to 700": [6.7, 0.24, 3.7, 0.23, 6.9], "700 to 800": [4.7, 0.153, 1.3, 0.14, 6.3], "800 to 900": [4.1, 0.118, 0.7, 0.1, 7.6], "900 to 1000": [4.5, 0.123, 0.6, 0.11, 8.9], "1000 to 1100": [2.9, 0.169, 0.4, 0.08, 7.9], "1100 to 1200": [1.0, 0.13, 0.1, 0.04, 3.2]}}, "dielectric_response": {"method": "Perturbation theory in r²SCAN+rVV10 by our DFT code, on a shifted 2×2×2 mesh, with the ions' part from the harmonic modes at Γ. One soft mode can dominate that part in a cell, so these are medians over every cell.", "known_error": "These weren't themselves checked against measurements. In 356 oxide cells both constants were a median 2% above those of a method in VASP, whose static constant erred by about 25% against measured oxides. That one was 1.6 to 1.8 times too high for five of nine films with much La or Zr, and only 0.4 to 0.6 of the four highest measured constants, those of Nb₂O₅, SrTa₂O₆, LaLuO₃ and a bismuth borate.", "electronic_dielectric_constant": 3.67, "static_dielectric_constant": 13.6, "mean_born_charges_e": {"Hf": 4.82, "O": -2.21, "Si": 3.52}}, "run_times": ["r²SCAN+rVV10 relaxation, perturbation theory with a field and Allen–Feldman sums in our DFT code, 6 runs (99 to 102 atoms): 590 to 905 s each on 16 vCPUs (AMD EPYC)."]}